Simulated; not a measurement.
{"formula": "PdSb", "space_group": "P6_3/mmc", "property": "Bader charges", "method": {"name": "r²SCAN, with Bader's analysis of the density", "program": "our DFT code", "known_error": "In our tests on over 100 crystals, our DFT code's and VASP's mean charges of an element differed by 0.01 e in the median, and by about 0.3 e at most, in perchlorates, where our DFT code's match a calculation with all the electrons."}, "notes": ["A Bader charge is not an oxidation state: in a salt it's usually smaller, and in an alloy it also counts how the atoms share the space.", "Our own script averages the atoms' charges, and gives any maximum of the density on a bond between two like atoms of a non-metal or metalloid to those atoms.", "Electrons between the atoms, as in an electride, count as an atom's unless the density has a maximum there.", "The values leave out spin–orbit coupling."], "structure": {"cell": {"a": 4.11, "c": 5.641}, "sites": [["Pd", "2a", 0, 0, 0], ["Sb", "2c", "1/3", "2/3", 0.25]], "relaxed_in": "r²SCAN", "starting_structure": "a measured one from the Crystallography Open Database"}, "values": {"mean_charges_e": {"Pd": -0.4, "Sb": 0.4}, "mean_basin_volumes_Å3": {"Pd": 18.5, "Sb": 22.8}}, "ground_state": {"method": "r²SCAN", "program": "our DFT code", "energy_above_hull_meV_per_atom": 0, "magnetic_order": "none"}, "run_times": {"this_property": ["Our DFT code, r²SCAN single point with Bader charges (4 atoms, 3,072 k-points): 8 s on 4 vCPUs (AMD EPYC)."]}}